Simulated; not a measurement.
{"step": "MoOBr3* → MoOBr2* + Br*", "face": "Mo₃Si(110)", "about": "Part of a network of reactions for the thermal atomic layer deposition of Mo3Si on itself. The slab was cut from the crystal at rev-vdW-DF2's lattice (a = 4.891 Å), and is 6.7 Å thick, with its lowest 44% of atoms held and Si outermost. In rev-vdW-DF2 it had the lowest surface energy of 15 endings of 5 low-index faces that aren't polar, each in its smallest cell, at chemical potentials midway between those of the film's equilibria with its two neighbouring solids. In rev-vdW-DF2's tests of this slab with Cl, CO and an adatom, a finer k-mesh than the energies' moved an energy of adsorption by up to 0.008 eV (0.5%), a wider cell (where the site was the same) by 0.005 eV (0.3%), and more held layers by 0.05 eV (3.1%), where the percentages are of those energies' mean size.", "method": "Plane-wave PAW DFT in our DFT code. rev-vdW-DF2 made the structures and vibrations, from starts that learned potentials proposed, and r²SCAN+rVV10, optB88-vdW and RPBE are single points on those structures. optB88-vdW is close kin to rev-vdW-DF2, so their agreement shows little, and RPBE has no dispersion, so it binds large fragments too weakly. A star marks what is adsorbed. Each fragment is alone in its cell on a clean face, where a film that grows is crowded and rough. Energies are electronic, with no zero-point energy unless they say so. The slab is Mo48Si24, with its lowest 32 atoms held, in a cell of 1.35 nm² by 22.5 Å, with a dipole correction. Its k-mesh is 2×2 shifted for structures and 3×3 shifted for energies, which are extrapolated from a Gaussian smearing of 0.2 eV. Each energy had a search for lower electronic states. rev-vdW-DF2's also tested for a magnet, and the other methods have spin only where it found one. Wavenumbers are with the slab held still, so by the reduced mass the stretch of a bond to one of its atoms is too low, by up to about half where that atom is much the lighter. Reactants and products are each at their lowest found, and apart, from runs that aren't among those timed here. Atoms count as bonded within 1.22 times the sum of their covalent radii plus 0.1 Å, and hollows of different stacking aren't told apart.", "search": "The learned potential PET-MAD began 18 scans and 40 guesses with the bonds half made, and refined the lowest, which it also tried at 24 other places. Another learned potential climbed from 32 copies of the lowest tops. DFT tried 3 of the lowest paths, and a lower one may exist. Moves between sites and conformers are taken to be faster than the step. One calculator jumped between all these structures, which is the likely cause of any warning on its trajectory's energy.", "known_errors": ["Against 15 barriers of small molecules on Ru, Rh, Ir and NiAl, derived from measurements (three are those of functionals that match molecular beams, one of them RPBE), the mean absolute error was 0.41 eV (46% of the mean size) in rev-vdW-DF2, 0.50 (55%) in r²SCAN+rVV10, 0.35 (39%) in optB88-vdW and 0.16 (18%) in RPBE. On average rev-vdW-DF2 put the 7 from the gas 0.56 eV (77%) too low, the 5 splittings on the surface 0.29 eV (31%) too low and the 3 recombinations 0.28 eV (22%) too high. In rev-vdW-DF2, 29 differences between them of over 0.2 eV (0.87 on average) were 58% off, and 86% had the right sign. So rev-vdW-DF2 missed our pass mark (0.2 eV and 25%, with differences under 50% off and 85% right in sign). RPBE met it. Trends between faces are barely tested. No measured case had a halogen, a precursor or a large ligand, or was on Mo or a silicide.", "In all 26 whole reactions that were checked against tabulated enthalpies (of metal halides, carbonyls and RuO₄), all four methods put the way from the gaseous precursor to the film too far uphill, by a mean 1.6 to 1.9 eV a molecule (47% to 57% of the mean size). Their spread doesn't show this error, and how it's shared among the steps is unknown.", "A random 162 steps were searched again on PET-MAD alone, about three times as hard and from another seed. In rev-vdW-DF2 its top was over 0.1 eV lower (about 14% of a typical barrier) in 24, and that much higher in 11. Only 10 of the lower ones were converged saddles that lead to the products, and those were at most 0.5 eV lower.", "As a test of the program alone, VASP made r²SCAN+rVV10 single points on the same structures for 1099 steps of smaller fragments without spin. Its barriers differed from our DFT code's by a mean 0.004 eV (0.6% of their mean size), and by at most 0.03."], "outcome": "On the lowest proposed path DFT found no saddle, and its start relaxed straight to the products. The top is no stationary point: DFT relaxed it with its reacting coordinates held where PET-MAD's path was highest, and with springs on any other bond within the adsorbate that was about to part.", "top_above_the_reactants_eV": {"rev-vdW-DF2": 0.02, "r²SCAN+rVV10": 0.05, "optB88-vdW": 0.01, "RPBE": -0.19, "range": "0.24 eV, of values near zero (0.04 eV without RPBE)"}, "reaction_energy_eV": {"rev-vdW-DF2": -0.24, "r²SCAN+rVV10": -0.21, "optB88-vdW": -0.22, "RPBE": -0.4, "range": "0.19 eV, 71% of their mean size (0.03 eV without RPBE)", "signs": "agree"}, "rates": {"about": "By transition-state theory, at kT/h over the highest in free energy of the top and the two sides, with no tunnelling, diffusion or count of equivalent paths. Where two fragments meet, a constant is per site, and is to be multiplied by both coverages. The adsorbate's atoms vibrate harmonically on a rigid slab, with imaginary modes and those under 50 cm⁻¹ raised to that, which understates the entropy of what is loosely bound.", "°C": [200, 300, 400], "forward": {"rev-vdW-DF2_zero_point_change_to_the_top_eV": -0.02, "rev-vdW-DF2_prefactor_over_the_top_at_300_°C_per_s": "6.3e+12", "log10_rate_constant_per_s": {"rev-vdW-DF2": [12.7, 12.8, 12.8], "r²SCAN+rVV10": [12.4, 12.5, 12.6], "optB88-vdW": [12.9, 12.9, 12.9], "RPBE": [13.0, 13.1, 13.1], "range": [0.6, 0.6, 0.5], "range_without_RPBE": [0.5, 0.4, 0.3]}}, "backward": {"rev-vdW-DF2_zero_point_change_to_the_top_eV": 0.0, "rev-vdW-DF2_prefactor_over_the_top_at_300_°C_per_s": "1.7e+12", "log10_rate_constant_per_s": {"rev-vdW-DF2": [9.4, 9.9, 10.3], "r²SCAN+rVV10": [9.5, 10.0, 10.3], "optB88-vdW": [9.9, 10.3, 10.6], "RPBE": [8.0, 8.8, 9.4], "range": [1.9, 1.5, 1.2], "range_without_RPBE": [0.5, 0.4, 0.3]}}}, "in_rev-vdW-DF2": {"apart": {"MoOBr3*": "Mo to 4 Mo and 2 Si; Br to 1 Si; Br to 1 Mo (×2); O to 2 Mo and 1 Si", "MoOBr2*": "Mo to 3 Mo and 2 Si; Br to 1 Mo and 1 Si; Br to 1 Mo; O to 1 Mo and 1 Si", "Br*": "Br to 1 Mo and 1 Si"}, "along_the_path": {"top": {"eV_against_the_top_on_the_structures_mesh": 0.0, "parting_Mo1–Br3_Å": 3.17, "bonded": "Mo to 3 Mo and 2 Si; Br to 1 Mo and 1 Si; Br to 1 Mo; O to 1 Mo and 1 Si"}, "after": {"eV_against_the_top_on_the_structures_mesh": -0.02, "parting_Mo1–Br3_Å": 3.48, "bonded": "Mo to 3 Mo and 2 Si; Br to 1 Mo and 1 Si; Br to 1 Mo; O to 1 Mo and 1 Si"}}, "at_the_top": {"bonds_to_the_slab_Å": {"Mo1–Si(s)": [2.48, 2.52], "Mo1–Mo(s)": [2.76, 2.85, 3.22], "Br3–Si(s)": [2.67], "Br3–Mo(s)": [2.79], "Br4–Mo(s)": [2.67], "O5–Si(s)": [1.71], "O5–Mo(s)": [2.12]}, "own_bonds_Å": {"Mo1–Br2": 2.5, "Mo1–Br3": 3.17, "Mo1–Br4": 2.71, "Mo1–O5": 2.11}, "bader_charge_e": -1.79, "bader_charges_e": {"Mo1": 0.91, "Br2": -0.44, "Br3": -0.46, "Br4": -0.44, "O5": -1.34}, "work_function_eV": {"clean": 4.7, "with_it": 5.57}, "d_band_centre_of_the_bonded_atoms_when_clean_eV": -0.33, "largest_move_of_a_slab_atom_Å": 0.19, "wavenumbers_cm-1": "36 42 52 62 68 91 120 126 140 162 182 252 274 381 573", "structure_Å": "Mo1 0.00 0.00 1.10; Br2 0.31 0.88 3.41; Br3 0.74 -2.94 2.05; Br4 -2.51 -0.43 2.03; O5 2.11 0.14 1.05; Mo(s) 1.20 -1.30 -1.59; Mo(s) -0.78 0.15 -1.63; Mo(s) 1.66 1.45 -0.56; Si(s) -0.75 2.21 0.13; Si(s) -0.75 -2.09 0.01; Mo(s) 0.88 -4.01 -0.51; Mo(s) -3.12 -1.11 -0.48; Si(s) 3.30 -0.59 0.07"}}, "notes": ["Another path has a saddle in rev-vdW-DF2, at +0.24 eV from this top.", "In RPBE the top lies below the reactants or the products, so the barrier is only the rise to the higher of those."], "run_times": ["a search for a fragment's poses with the learned potential PET-MAD (77 atoms): 656 s on 16 vCPUs (AMD EPYC).", "a search for a step's saddles with the learned potential PET-MAD (77 atoms): 674 s on 16 vCPUs (AMD EPYC).", "rev-vdW-DF2 search for a saddle and its ends in our DFT code, with the learned potential PET-MAD choosing the steps, 2 runs (77 atoms): 412 to 587 s each on 16 vCPUs (AMD EPYC).", "rev-vdW-DF2 relaxation of a slab in our DFT code (72 atoms): 31 s on 16 vCPUs (AMD EPYC).", "rev-vdW-DF2 single point on a slab in our DFT code, with a search for lower electronic states, 3 runs (72 to 77 atoms): 19 to 431 s each on 16 vCPUs (AMD EPYC).", "r²SCAN+rVV10 single point on a slab in our DFT code, with a search for lower electronic states, 2 runs (72 to 77 atoms): 95 to 199 s each on 16 vCPUs (AMD EPYC).", "optB88-vdW single point on a slab in our DFT code, with a search for lower electronic states, 2 runs (72 to 77 atoms): 30 to 66 s each on 16 vCPUs (AMD EPYC).", "RPBE single point on a slab in our DFT code, with a search for lower electronic states, 2 runs (72 to 77 atoms): 39 to 61 s each on 16 vCPUs (AMD EPYC).", "searches for saddles and their ends with a learned potential, and not DFT (77 atoms): 22 s on one shared H100.", "rev-vdW-DF2 force constants of an adsorbate by finite differences in our DFT code (77 atoms): 463 s on 16 vCPUs (AMD EPYC)."]}